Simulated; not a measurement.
{"formula": "TiTaC", "space_group": "P3m1", "property": "electric field gradients and quadrupole couplings", "method": {"name": "r²SCAN", "program": "dft", "known_error": "In our tests on 74 crystals, none a known magnet or with a U, 83 quadrupole couplings lay typically 10% from the measured ones, but small ones can be far off, and in four salts with nearly degenerate d orbitals Fe's Mössbauer splittings were mostly 1.6 to 3 times too large."}, "notes": ["The gradients are for atoms at rest. Vzz is the tensor's principal value of largest size. A coupling is the size of eQVzz/h, for the isotope's tabulated quadrupole moment Q (Stone, IAEA, INDC(NDS)-0833, 2021).", "Spin–orbit coupling is left out, which can move the gradients at and beside Ta. In our tests it moved some heavy elements' by next to nothing, and Bi's in Bi₂Se₃ by over half.", "The gradients are those of the magnetic state, whose order, uneven filling of the orbitals or slight distortion can give a site a gradient or an asymmetry that the structure's symmetry forbids. Where it makes a site's atoms differ, the largest is given. An NQR line leaves out the hyperfine field of that order, which would split it."], "caution": "Some of these results are doubtful; see the notes after them.", "values": {"sites": {"Ti": {"Vzz_1e21_V_per_m2": -0.95, "asymmetry": 0.0, "Vzz_axis": "along c", "isotope": "49Ti", "quadrupole_coupling_size_MHz": 5.7, "highest_NQR_line_MHz": 1.22}, "Ta": {"Vzz_1e21_V_per_m2": 3.6, "asymmetry": 0.0, "isotope": "181Ta", "quadrupole_coupling_size_MHz": 276, "highest_NQR_line_MHz": 59.1}, "C": {"Vzz_1e21_V_per_m2": 0.13, "asymmetry": 0.0}}}, "structure": {"cell": {"a": 3.074, "c": 4.918}, "sites": [["Ti", "1a", 0, 0, 0], ["Ta", "1b", "1/3", "2/3", 0.4974], ["C", "1c", "2/3", "1/3", 0.2412]], "relaxed_in": "r²SCAN", "starting_structure": "a calculated one from the Alexandria database"}, "ground_state": {"method": "r²SCAN", "program": "dft", "energy_above_hull_meV_per_atom": 51, "magnetic_order": "ferromagnetic", "kind_of_order_is_decided_in_this_method": false}, "notes_on_the_results": {"notes": ["At Ta and C, a coarser mesh of k-points may change the gradient by up to a quarter, or by 0.04 × 10²¹ V/m² where it is small.", "The remaining notes are on the crystal's structure and ground state.", "The magnetic order is undecided, since a rougher run with opposed spins, which are slight within the atomic spheres, ended near or below parallel spins and wasn't followed up. DFT often gives a metal weak moments that the real one lacks, so this one's may not be real."]}, "run_times": {"this_property": ["r²SCAN single point with electric field gradients, 2 runs (3 atoms, spin-polarised): 29 s (12,393 k-points) and 65 s (29,808 k-points) on 16 vCPUs (AMD EPYC)."]}}